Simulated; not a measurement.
{"reaction": "[PbH2]2 → 2 PbH2", "what": "Splitting the dimer of lead dihydride, in the gas", "about": "Each species is calculated as one uncharged molecule in vacuum, in its lowest form found, whatever its form in a real solid, liquid or vapour. Molecules are chosen to fill series, and some have never been made.", "series": ["Splitting the dimer of MH2, in the gas", "Splitting the dimer of PbZ2, in the gas"], "method": {"program": "The DFT code, in Gaussian basis sets, with all electrons and scalar relativity (X2C).", "structures": "Shapes, conformers and spins were searched with the learned potential OrbMol-v2. The lowest few of each spin were then relaxed in PBE0-D3(BJ), which also gave the harmonic vibrations. That used x2c-TZVPPall on C and H, and the energies' basis on other atoms.", "energies": "Single points on those structures, each with a search for lower electronic states, in x2c-TZVPPall (quadruple zeta from K on) with added diffuse functions, and with no counterpoise correction. Open shells are unrestricted, and so is a singlet where that lowers it. Each species has the spin that is lowest in ωB97M-V, which is the main method. ωB97M(2) is a double hybrid.", "CCSD(T)": "On restricted Hartree–Fock orbitals, in x2c-TZVPPall, plus MP2's change on going to x2c-QZVPPall with added diffuse functions. Hf to Hg instead have cc-pwCVTZ-PP and cc-pwCVQZ-PP, with core potentials. The valence is correlated, with any shells just under it, and the rest is frozen. It isn't extrapolated to a complete basis.", "thermal_terms": "An ideal gas at 1 bar, of rigid rotors with PBE0-D3(BJ)'s unscaled harmonic vibrations. The entropy of modes under about 100 cm⁻¹ is damped by Grimme's formula. Only one conformer counts, so entropies and free energies of floppy molecules are rough. All the methods share these terms, and the spin–orbit shift.", "charges_and_bond_orders": "Intrinsic charges and spin populations come from the DFT code's own form of intrinsic atomic orbitals, and bond orders are Wiberg–Mayer indices in similar orbitals.", "spin_orbit_coupling": "Its shift is that of self-consistent two-component PBE0, in a triple-zeta basis with spin–orbit core potentials on heavy atoms. A light degenerate radical has its first-order lowering instead, and a free F, Cl or Br atom has its hydride's shift plus that lowering (an atom's from the DFT code's built-in PBE atom)."}, "check_against_measurements": "This reaction counts as unchecked, as the check had too few cases like it. On 20 measured enthalpies of splitting dimers (halides of Li, Na, K, Al, Ga, In, Sn and Fe, and Al2Me6), ωB97M-V is off by a mean of 5 kJ/mol (3.1%), and passes the marks that were set beforehand.", "check_of_the_search": "Of 139 random reactions that were searched again, with 2.5 times the effort and other random starts, 0 of 263 species and 2 of 32 saddles came out over 4 kJ/mol lower. The largest fall in a barrier was 41 kJ/mol (13%). The reaction enthalpies moved by a mean of 0.1 kJ/mol (0.04%). That leaves out 1 whose repeat hadn't ended.", "products_less_reactants": {"enthalpy_at_298_K_kJ_per_mol": {"ωB97M-V": 128.3, "PBE0-D3(BJ)": 145.3, "r²SCAN-D4": 151.1, "ωB97M(2)": 137.1, "CCSD(T)": 134.7}, "agreement": "The 5 values agree on its sign. They span 23 kJ/mol, or 18% of ωB97M-V's.", "its_parts_kJ_per_mol": {"ωB97M-V electronic energy": 151.1, "spin–orbit shift": -14.1, "PBE0-D3(BJ) zero-point energy": -13.6, "heating to 298 K": 4.9}, "PBE0-D3(BJ)_entropy_at_298_K_J_per_mol_K": 149, "ωB97M-V_Gibbs_energy_at_1_bar_kJ_per_mol": {"298 K": 84, "500 K": 54, "700 K": 24}, "D3(BJ)_dispersion's_part_of_PBE0's_value_kJ_per_mol": 7.4}, "ceilings_on_the_rate": {"method": "A rough ceiling, as no path was searched: the equilibrium constant, times the rate at which the two products would rejoin if every collision of hard spheres 5 Å across did so, and at most kT/h. A barrier to rejoining, a change of spin or the need to line up makes the real rate lower, perhaps by powers of ten. It's the forward rate alone, in the high-pressure limit, so a small molecule at a reactor's pressure can be far slower, and a surface far faster. The rates aren't checked against measurements, and an error of 10 kJ/mol changes one 8-fold at 300 °C. The methods share their entropies, whose error can be tenfold too, and isn't in the spread.", "200 °C": {"log10_of_the_rate_per_s": {"ωB97M-V": 2.9, "PBE0-D3(BJ)": 1.0, "r²SCAN-D4": 0.4, "ωB97M(2)": 1.9, "CCSD(T)": 2.2}, "spread_across_methods_in_powers_of_ten": 2.5, "in_ωB97M-V": {"set_by": "the products' parting", "ΔH_kJ_per_mol": 128, "log10_of_the_prefactor_of_exp(−ΔH/RT)_per_s": 17.0}}, "300 °C": {"log10_of_the_rate_per_s": {"ωB97M-V": 5.3, "PBE0-D3(BJ)": 3.8, "r²SCAN-D4": 3.2, "ωB97M(2)": 4.5, "CCSD(T)": 4.7}, "spread_across_methods_in_powers_of_ten": 2.1, "in_ωB97M-V": {"set_by": "the products' parting", "ΔH_kJ_per_mol": 126, "log10_of_the_prefactor_of_exp(−ΔH/RT)_per_s": 16.8}}, "400 °C": {"log10_of_the_rate_per_s": {"ωB97M-V": 7.0, "PBE0-D3(BJ)": 5.7, "r²SCAN-D4": 5.2, "ωB97M(2)": 6.3, "CCSD(T)": 6.5}, "spread_across_methods_in_powers_of_ten": 1.8, "in_ωB97M-V": {"set_by": "the products' parting", "ΔH_kJ_per_mol": 125, "log10_of_the_prefactor_of_exp(−ΔH/RT)_per_s": 16.7}}}, "species": [{"species": "[PbH2]2", "name": "lead dihydride dimer", "formula": "H4Pb2", "spin": "singlet", "starts_relaxed": {"by the learned potential": 48, "by DFT, until clearly higher": 4}, "in_PBE0-D3(BJ)": {"bonds_to_the_centre": [{"ligand": "H", "count": 2, "distances_Å": {"Pb–H": 1.845}, "bond_order": 0.96, "relaxed_force_constant_N_per_m": 152, "ligand's_intrinsic_charge_e": -0.17}, {"ligand": "H", "count": 2, "binds": "bridging", "distances_Å": {"Pb–H": [2.028, 2.029]}, "sum_of_those_bonds'_orders": 0.95, "ligand's_intrinsic_charge_e": -0.15}], "angles_degrees": {"H–Pb–H": [73, 87]}, "distance_between_the_centres_Å": 3.254, "bond_order_between_the_centres": 0.43, "centre's_charge_e": {"intrinsic": 0.32, "Bader": 0.75}, "dipole_moment_D": 0.01, "highest_filled_level_eV": -6.52, "orbital_gap_eV": 4.18, "zero_point_energy_kJ_per_mol": 61.1, "entropy_at_298_K_J_per_mol_K": 327, "strongest_harmonic_infrared_bands_[cm⁻¹,km/mol]": [[464, 42], [662, 91], [969, 191], [1186, 1651], [1614, 899]], "atoms_Å": "Pb 0.000 0.000 0.000; H 1.320 -1.164 -0.553; H 0.253 0.941 -1.779; Pb -0.960 0.004 -3.110; H -2.279 1.168 -2.554; H -1.214 -0.934 -1.328"}}, {"species": "PbH2", "name": "lead dihydride", "formula": "H2Pb", "spin": "singlet", "spins_tried": ["singlet", "triplet"], "starts_relaxed": {"by the learned potential": 18, "by DFT, until clearly higher": 6}, "in_PBE0-D3(BJ)": {"bonds_to_the_centre": [{"ligand": "H", "count": 2, "distances_Å": {"Pb–H": 1.84}, "bond_order": 0.97, "relaxed_force_constant_N_per_m": 156, "ligand's_intrinsic_charge_e": -0.16}], "angles_degrees": {"H–Pb–H": [90]}, "centre's_charge_e": {"intrinsic": 0.32, "Bader": 0.74}, "dipole_moment_D": 1.43, "highest_filled_level_eV": -6.73, "orbital_gap_eV": 3.89, "zero_point_energy_kJ_per_mol": 23.8, "entropy_at_298_K_J_per_mol_K": 238, "strongest_harmonic_infrared_bands_[cm⁻¹,km/mol]": [[729, 49], [1623, 1054]], "atoms_Å": "Pb 0.000 0.000 0.000; H -1.639 -0.813 0.198; H 0.548 -1.363 -1.108"}}], "notes_on_the_results": {"remarks": ["The dimer is bridged by 2 H."]}, "run_times": ["search over shapes, conformers and spins, with the learned potential OrbMol-v2, 2 runs (3 to 6 atoms): 13 to 35 s each on 4 vCPUs (Intel Xeon).", "PBE0-D3(BJ) relaxations and vibrations, in the DFT code, 2 runs (3 to 6 atoms): 122 to 645 s each on 4 vCPUs (AMD EPYC).", "single points in four functionals, with PBE0's charges and bond orders, in the DFT code, 2 runs (3 to 6 atoms): 43 to 140 s each on 4 vCPUs (AMD EPYC).", "PBE0 single points without and with spin–orbit coupling, in the DFT code, 2 runs (3 to 6 atoms): 7 s each on 4 vCPUs (AMD EPYC).", "CCSD(T) in a triple-zeta basis, and MP2 in a quadruple-zeta one, in the DFT code (6 atoms): 21 s on 16 vCPUs (Intel Xeon).", "CCSD(T) in a triple-zeta basis, and MP2 in a quadruple-zeta one, in the DFT code (3 atoms): 10 s on 4 vCPUs (AMD EPYC)."]}